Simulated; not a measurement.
{"formula": "Mg3Sb2", "space_group": "P-3m1", "property": "Bader charges", "method": {"name": "r²SCAN+rVV10, with Bader's analysis of the density", "program": "our DFT code", "known_error": "In our tests on over 100 crystals, our DFT code's and VASP's mean charges of an element differed by 0.01 e in the median, and by about 0.3 e at most, in perchlorates, where our DFT code's match a calculation with all the electrons."}, "notes": ["Sites are numbered by element in the order of the structure's list, and are given only where an element's atoms differ by 0.05 e or more.", "A Bader charge is not an oxidation state: in a salt it's usually smaller, and in an alloy it also counts how the atoms share the space.", "Our own script averages the atoms' charges, and gives any maximum of the density on a bond between two like atoms of a non-metal or metalloid to those atoms.", "The values leave out spin–orbit coupling.", "The remaining notes are on the crystal's structure and ground state.", "A real form can lie above another if it is made at high pressure or temperature. DFT can also misrank two forms, as r²SCAN puts rutile above anatase, and hcp Co above bcc.", "Without spin–orbit coupling, a narrow gap in r²SCAN+rVV10 of a compound of Sb, Te, Hg or Tl can be too wide as well as too narrow.", "With spin–orbit coupling a gap in r²SCAN+rVV10 is usually too narrow, so it needn't be nearer the real one than the gap without."], "caution": "The crystal's structure or ground state is in some doubt; see the notes after the results.", "values": {"mean_charges_e": {"Mg": 1.57, "Sb": -2.36}, "charges_of_unlike_sites_e": {"Mg1": 1.61, "Mg2": 1.56}, "mean_basin_volumes_Å3": {"Mg": 7.5, "Sb": 53.5}}, "structure": {"cell": {"a": 4.554, "c": 7.216}, "sites": [["Mg", "1a", 0, 0, 0], ["Mg", "2d", "1/3", "2/3", 0.3666], ["Sb", "2d", "1/3", "2/3", 0.7721]], "relaxed_in": "r²SCAN+rVV10", "starting_structure": "a measured one from the Crystallography Open Database"}, "ground_state": {"method": "r²SCAN+rVV10", "program": "our DFT code", "energy_above_hull_meV_per_atom": 7, "magnetic_order": "none"}, "notes_on_the_results": {"notes": ["The remaining notes are on the crystal's structure and ground state.", "The crystal lies 7 meV per atom above another structure of this formula, one from the Materials Project in space group Ia-3."]}, "run_times": {"this_property": ["Our DFT code, r²SCAN+rVV10 single point with Bader charges (5 atoms, 320 k-points): 6 s on 4 vCPUs (AMD EPYC)."]}}